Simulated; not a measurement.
{"formula": "WOCl4", "space_group": "I4", "property": "the optical frequencies, with the atoms that move in each", "method": {"name": "lattice dynamics at Γ, starting from the crystal as relaxed in BEEF-vdW", "program": "VASP 6.6.1", "run_in": "BEEF-vdW", "as_run": ["VASP calculated the vibrations at Γ from displacements in BEEF-vdW, for the relaxed crystal."], "in_general": "The harmonic frequencies at the zone centre of the primitive cell are calculated in the ground state's own method and magnetic order, for a metal or an insulator. They leave out the longitudinal shift, anharmonicity and the rest of the zone, so they can't show that a crystal is stable. Against 15 or more crystals' measurements, r²SCAN's and HSE06's highest frequency was typically 2 or 3% off, more if soft. Our DFT code gives the force constants, or VASP the forces on displaced atoms, from which our own scripts take them. The scripts impose the crystal's symmetry and the acoustic sum rule, and find the modes."}, "notes": ["VASP calculated the vibrations at Γ from displacements in BEEF-vdW, for the relaxed crystal."], "values": {"lowest_optical_vibration_at_Γ_in_cm⁻¹": 55, "highest_vibration_at_Γ_without_the_longitudinal_shift_in_cm⁻¹": 847}, "structure": {"cell": {"a": 8.969, "c": 4.058}, "sites": [["W", "2a", 0, 0, 0], ["O", "2a", 0, 0, 0.4257], ["Cl", "8c", 0.0596, 0.7523, 0.9166]], "relaxed_in": "BEEF-vdW", "starting_structure": "a measured one from the Crystallography Open Database"}, "notes_on_the_results": {"notes": ["Optical vibrations at Γ in cm⁻¹, each with the element that has the largest share of its kinetic energy: 55 (100% Cl), 102 (100% Cl), 117 (×2, 94% Cl), 140 (×2, 83% Cl), 167 (60% Cl), 211 (100% Cl), 309 (100% Cl), 322 (×2, 84% O), 348 (×2, 79% Cl), 378 (98% Cl), 847 (93% O). In a polar crystal these are the transverse frequencies.", "Each element's frequency in cm⁻¹, if one of its atoms moved in every primitive cell, all in step, with the other atoms held, as a root mean square over sites and directions: W 210, O 536 and Cl 217. The root mean square of all the frequencies at Γ, with the three acoustic ones as zero, is 294 cm⁻¹."]}, "run_times": {"this_calculation": ["VASP, BEEF-vdW forces in one displaced cell for Γ phonons, 12 runs (6 atoms, 81 k-points): 60 s to 3.5 min each on 16 vCPUs, summing to 23 min."]}}